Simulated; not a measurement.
{"property": "hyperfine couplings of a paramagnetic defect, as ESR and ENDOR would see them", "host": "Hf₀.₅Zr₀.₅O₂ in hafnia's polar orthorhombic form, with Hf and Zr in alternate (001) planes", "formula": "HfZrO4", "defect": "Sr on a site of Hf next to Sr on a site of Hf", "symbol": "Sr_Hf–Sr_Hf", "charge": -1, "spin_S": "1/2", "method": "Every coupling is calculated by DFT, and not measured, in the plane-wave PAW program VASP 6.6.1 (a patched build), with the tensors as in Szász, Hornos, Marsman and Gali (Phys. Rev. B 88, 075202). Each is under its method's name: the screened hybrid HSE06; DD-PBE0, an unscreened hybrid with a share of 1/ε∞ = 0.205 of exact exchange (with ε∞ from r²SCAN in our DFT code); the meta-GGA r²SCAN; or the GGA PBEsol. With less exact exchange a trapped carrier tends to spread further. The cell has 144 sites, on r²SCAN's lattice from our DFT code, with the Γ point alone, a cutoff of 400 eV and the PAW files Hf_sv, O, Sr_sv_GW and Zr_sv_GW. The starting structure and the spin came from an earlier search over sites, shapes and spins, in r²SCAN and HSE06 in our DFT code. HSE06 relaxed it at that spin, aiming at forces under 0.05 eV/Å. Each method was then made self-consistent at that one structure and spin, from HSE06's orbitals. The contact term includes VASP's perturbative term for the core's polarisation at O, which VASP finds with a GGA's potential in every method. It leaves out the frozen core's polarisation at Hf, Sr and Zr. No quadrupole coupling is given for Hf, as the field gradient there depends too much on the PAW file or on spin–orbit coupling. The calculation is scalar-relativistic, with no spin–orbit coupling, and so has no g shift and no orbital term. It has no vibrations either. Nuclear spins, moments and abundances are from EasySpin's table, after Stone (IAEA INDC(NDS)-0658 and 0650).", "lab_check": "For nuclei other than transition-metal guests' own, the method passed its check against 73 measured couplings of 45 centres: HSE06's median error in a coupling's size was 7%, with 65 within 30%. DD-PBE0's was 7%, r²SCAN's 10% and PBEsol's 19%. HSE06's median error in 16 measured quadrupole couplings' sizes was 8%, and 58 of 71 centres had the point group of their source's model. Signs weren't checked, and many of the measured values were read from abstracts or from others' tables. Another 8 measured centres have no finished calculation.", "known_error": "In tests in HSE06 on a few centres, the largest coupling of the atom with the most spin changed by up to 7% in a cell twice as large (5 centres, in SiC, AlN, Si₃N₄ and HfO₂), by up to 3% with a higher cutoff and finer grids (9 centres), and by under 1% when relaxed further (10). In the first two of those tests, weaker couplings changed by up to 11% and 6%. All of those were at the Γ point. For five more centres in smaller cells of InGaZnO₄, In₂O₃ and ZnO, three of them at a mean-value point, the higher cutoff and finer grids changed none by over 4%. In narrower gaps the spin reaches further, and the errors are larger: for Se⁺ in Si, in PBEsol, 512 sites on a mesh changed the nearest Si's coupling by about 20%, and a weaker one by over a factor of two. Each PAW file was tested on a few small radicals or free ions, against all-electron X2C in PySCF in the same functional, with the coupling's operator by our own code. Each isotope below has VASP's error in a for the worst test with s-like spin, and for the worst with pure p or d spin, whose a comes from polarisation alone, where there was such a test. Those errors are percentages of the all-electron HSE06 value, and a positive one lies on the side away from zero. With p or d spin, much of r²SCAN's and PBEsol's difference from HSE06 in a is this error in the core's treatment, so b and the atoms' spins compare the functionals more fairly. The field gradients weren't tested in that way. Quadrupole couplings of B, Zn, Ga, Ge and In may be somewhat off. Searching 61 defects again, with three times the random moves, found a lower state at 7 of their 183 stable charges (4%).", "definitions": "Couplings are for H = S·A·I, with the state's whole spin S, and include the sign of the isotope's magnetic moment. The isotropic part a is the contact term. The axial part b is half of the dipolar principal value of largest size, so an axial tensor has a + 2b along its axis and a − b across it. At g = 2, 28.0 MHz splits a line by 1 mT. Vzz is the electric field gradient's principal value of largest size, and η is |Vxx − Vyy|/|Vzz|. In the methods other than HSE06, b and Vzz are from the principal values whose axes lie nearest to HSE06's. An atom's spin is the net spin, in electrons, of all the space that is nearer to it than to any other atom, so a vacancy's is shared among its neighbours. The parts by angular momentum are those within its PAW sphere, which misses much of a diffuse orbital and can take in some of a neighbour's. Places are in Å from the defect's middle. They and the axes are in the Cartesian frame of the primitive cell below. A small v is a vacancy.", "notes": ["In the search this charge was never the lowest, at any Fermi level in the gap, so it would be seen only out of equilibrium, as after light or irradiation.", "A small a of Zr is rough, and wasn't used in finding the point group. The couplings were calculated with VASP's fine grid doubled. "], "structure_in_HSE06": {"in_words": "One Sr lies on a 7-fold site of Hf, with 8 O at 2.34 to 3.08 Å. One Sr lies 0.46 Å from a 7-fold site of Hf, with 8 O at 2.22 to 2.70 Å. Those two atoms are 3.69 Å apart. Of the host's other atoms, these have drawn together: Hf–O from 3.55 to 2.85 Å and O–O from 2.54 to 1.47 Å.", "atoms_as_element_x_y_z_spin": ["Sr 1.44 1.15 -0.08 0.00", "Sr -1.44 -1.15 0.08 0.02", "O -2.66 -2.51 1.36 0.00", "O -1.97 0.85 -0.86 0.58", "O 0.69 -1.09 -0.86 0.00", "O 0.03 2.47 1.26 0.00", "O -0.40 -0.20 1.98 0.00", "O 3.42 0.20 -0.99 0.00", "O 2.21 0.27 2.03 0.00", "O -2.79 -2.47 -1.42 0.00", "O 0.21 -2.41 -1.27 0.00", "O -0.12 2.47 -1.48 0.00", "O 2.77 2.80 -1.43 0.00", "O 2.85 2.76 1.23 0.00", "O 0.19 -2.80 1.29 0.00", "O -3.10 0.29 1.65 0.00", "O -2.68 2.73 -1.32 0.37"]}, "spin_on_all_atoms_by_element": {"HSE06": {"Hf": -0.02, "O": 1.0, "Sr": 0.03, "Zr": -0.01}, "DD-PBE0": {"Hf": -0.02, "O": 0.99, "Sr": 0.03, "Zr": 0.0}, "r²SCAN": {"Hf": -0.02, "O": 1.0, "Sr": 0.03, "Zr": 0.0}, "PBEsol": {"Hf": -0.01, "O": 0.99, "Sr": 0.03, "Zr": 0.0}}, "isotopes": {"⁸⁷Sr": {"I": "9/2", "γ/2π_MHz/T": -1.851, "Q_barn": 0.305, "natural_abundance_percent": 7.0, "tests_on_radicals": {"with s-like spin": {"all_electron_a_in_HSE06_MHz": -405, "VASP's_error_percent": {"HSE06": -2, "r²SCAN": 24, "PBEsol": -1}}, "VASP's_error_in_b_in_HSE06_percent": 8}}, "¹⁷O": {"I": "5/2", "γ/2π_MHz/T": -5.774, "Q_barn": -0.0256, "natural_abundance_percent": 0.038, "tests_on_radicals": {"with s-like spin": {"all_electron_a_in_HSE06_MHz": -275, "VASP's_error_percent": {"HSE06": 3, "r²SCAN": 15, "PBEsol": 6}}, "with pure p spin": {"all_electron_a_in_HSE06_MHz": -58.8, "VASP's_error_percent": {"HSE06": 5, "r²SCAN": 69, "PBEsol": 19}}, "VASP's_error_in_b_in_HSE06_percent": 2}}, "⁹¹Zr": {"I": "5/2", "γ/2π_MHz/T": -3.975, "Q_barn": -0.176, "natural_abundance_percent": 11.22, "tests_on_radicals": {"with pure d spin": {"all_electron_a_in_HSE06_MHz": 241, "VASP's_error_percent": {"HSE06": 16, "r²SCAN": 58}}, "with s-like spin": {"all_electron_a_in_HSE06_MHz": -255, "VASP's_error_percent": {"HSE06": -12, "r²SCAN": -9, "PBEsol": -10}}, "VASP's_error_in_b_in_HSE06_percent": 0}}, "¹⁷⁷Hf": {"I": "7/2", "γ/2π_MHz/T": 1.728, "Q_barn": 3.37, "natural_abundance_percent": 18.6, "tests_on_radicals": {"with pure d spin": "none", "with s-like spin": {"all_electron_a_in_HSE06_MHz": 511, "VASP's_error_percent": {"HSE06": 10, "r²SCAN": 10, "PBEsol": 12}}, "VASP's_error_in_b_in_HSE06_percent": -7}}}, "about_the_shells": "No symmetry was imposed on the runs. The approximate point group has those of the crystal's operations that keep the nearby atoms within 0.07 Å (0.2 Å in a flexible network, if its bonds match), and the main spins and their couplings within 15%, in HSE06 or on a mesh if one was run. Spins and tensors are averaged over it, since the supercell and its k-point often have less symmetry than the defect. Where they split like nuclei by more than that, the group found is too low. A shell is the nuclei of one element that lie about as far from the defect's middle and whose principal values match within about 5% of the largest, by symmetry or by chance. Its values are their mean, and its place, neighbours and axis are those of one of them. Only the defect's own atoms, those with the most spin and the most strongly coupled are given, and none that lies nearly as close to the defect's image in the next cell. The values are for one frozen structure, whose spin can be gathered on fewer atoms than ESR finds. A real centre that hops or tunnels between like distortions shows their average, and one on another of the host's sites may differ.", "approximate_point_group": "C1", "shells": [{"nucleus": "⁸⁷Sr", "count": 1, "role": "the defect's own", "place_Å": "-1.44 -1.15 0.08", "from_the_nearest_atom_with_the_most_spin_Å": 2.28, "neighbours": "8 O at 2.22 to 2.70 Å", "spin_on_each_atom": {"HSE06": 0.025, "DD-PBE0": 0.025, "r²SCAN": 0.025, "PBEsol": 0.026}, "spin_in_its_sphere_in_HSE06": {"s": 0.009, "p": 0.015, "d": 0.017, "f": 0.003}, "isotropic_a_MHz": {"HSE06": -22.1, "DD-PBE0": -21.4, "r²SCAN": -26.7, "PBEsol": -15.2}, "axial_b_MHz": {"HSE06": -8.06, "DD-PBE0": -8.08, "r²SCAN": -8.28, "PBEsol": -8.51}, "principal_values_in_HSE06_MHz": [-38.2, -14.0, -13.9], "axis_of_b_in_HSE06": "-0.17 0.85 -0.50", "quadrupole_coupling_eQVzz/h_MHz": {"HSE06": 50.8, "DD-PBE0": 50.5, "r²SCAN": 49.8, "PBEsol": 47.5}, "η_in_HSE06": 0.95}, {"nucleus": "⁸⁷Sr", "count": 1, "role": "the defect's own", "place_Å": "1.44 1.15 -0.08", "from_the_nearest_atom_with_the_most_spin_Å": 3.51, "neighbours": "8 O at 2.34 to 3.08 Å", "spin_on_each_atom": {"HSE06": 0.0, "DD-PBE0": 0.0, "r²SCAN": 0.0, "PBEsol": 0.0}, "isotropic_a_MHz": {"HSE06": -0.12, "DD-PBE0": -0.12, "r²SCAN": -0.16, "PBEsol": -0.13}, "axial_b_MHz": {"HSE06": -0.07, "DD-PBE0": -0.08, "r²SCAN": -0.08, "PBEsol": -0.08}, "principal_values_in_HSE06_MHz": [-0.27, -0.04, -0.04], "axis_of_b_in_HSE06": "0.94 -0.02 0.34", "quadrupole_coupling_eQVzz/h_MHz": {"HSE06": 77.7, "DD-PBE0": 77.8, "r²SCAN": 78.6, "PBEsol": 77.2}, "η_in_HSE06": 0.86}, {"nucleus": "¹⁷O", "count": 1, "role": "the one with the most spin in HSE06", "place_Å": "-1.97 0.85 -0.86", "neighbours": "1 O at 2.06 Å, 1 Hf at 2.11 Å, 1 Zr at 2.11 Å and 1 Sr at 2.28 Å", "spin_on_each_atom": {"HSE06": 0.583, "DD-PBE0": 0.572, "r²SCAN": 0.548, "PBEsol": 0.492}, "spin_in_its_sphere_in_HSE06": {"s": 0.012, "p": 0.502}, "isotropic_a_MHz": {"HSE06": -62.8, "DD-PBE0": -58.3, "r²SCAN": -91.2, "PBEsol": -42.9}, "core's_part_of_a_in_HSE06_MHz": 81.5, "axial_b_MHz": {"HSE06": -94.9, "DD-PBE0": -93.1, "r²SCAN": -89.8, "PBEsol": -77.9}, "principal_values_in_HSE06_MHz": [-253, 32.6, 31.6], "axis_of_b_in_HSE06": "-0.22 0.96 -0.19", "quadrupole_coupling_eQVzz/h_MHz": {"HSE06": -9.46, "DD-PBE0": -9.2, "r²SCAN": -8.52, "PBEsol": -7.16}, "η_in_HSE06": 0.38}, {"nucleus": "¹⁷O", "count": 1, "place_Å": "-2.68 2.73 -1.32", "from_the_nearest_atom_with_the_most_spin_Å": 2.06, "neighbours": "1 O at 2.06 Å, 2 Hf at 2.16 to 2.28 Å and 2 Zr at 2.16 to 2.38 Å", "spin_on_each_atom": {"HSE06": 0.368, "DD-PBE0": 0.369, "r²SCAN": 0.363, "PBEsol": 0.35}, "spin_in_its_sphere_in_HSE06": {"s": 0.012, "p": 0.317}, "isotropic_a_MHz": {"HSE06": -79.1, "DD-PBE0": -74.4, "r²SCAN": -91.1, "PBEsol": -54.7}, "core's_part_of_a_in_HSE06_MHz": 51.8, "axial_b_MHz": {"HSE06": -60.7, "DD-PBE0": -60.8, "r²SCAN": -59.8, "PBEsol": -55.5}, "principal_values_in_HSE06_MHz": [-200, -18.5, -18.3], "axis_of_b_in_HSE06": "-0.40 0.91 -0.11", "quadrupole_coupling_eQVzz/h_MHz": {"HSE06": -5.7, "DD-PBE0": -5.72, "r²SCAN": -5.51, "PBEsol": -5.1}, "η_in_HSE06": 0.23}, {"nucleus": "⁹¹Zr", "count": 1, "place_Å": "-4.07 3.75 -2.63", "from_the_nearest_atom_with_the_most_spin_Å": 3.99, "neighbours": "7 O at 2.02 to 2.29 Å", "spin_on_each_atom": {"HSE06": 0.01, "DD-PBE0": 0.01, "r²SCAN": 0.01, "PBEsol": 0.011}, "spin_in_its_sphere_in_HSE06": {"s": 0.003, "p": 0.003, "d": 0.004, "f": 0.001}, "isotropic_a_MHz": {"HSE06": -19.1, "DD-PBE0": -19.5, "r²SCAN": -16.8, "PBEsol": -13.9}, "axial_b_MHz": {"HSE06": -5.81, "DD-PBE0": -5.95, "r²SCAN": -6.14, "PBEsol": -6.46}, "principal_values_in_HSE06_MHz": [-30.8, -13.5, -13.2], "axis_of_b_in_HSE06": "0.76 -0.27 0.59", "quadrupole_coupling_eQVzz/h_MHz": {"HSE06": 23.3, "DD-PBE0": 23.4, "r²SCAN": 22.9, "PBEsol": 23.0}, "η_in_HSE06": 0.89}, {"nucleus": "¹⁷⁷Hf", "count": 1, "place_Å": "-3.82 1.42 -0.02", "from_the_nearest_atom_with_the_most_spin_Å": 2.11, "neighbours": "7 O at 2.03 to 2.22 Å", "spin_on_each_atom": {"HSE06": -0.013, "DD-PBE0": -0.012, "r²SCAN": -0.012, "PBEsol": -0.009}, "spin_in_its_sphere_in_HSE06": {"s": -0.001, "p": -0.001, "d": -0.013}, "isotropic_a_MHz": {"HSE06": -24.6, "DD-PBE0": -23.3, "r²SCAN": -22.0, "PBEsol": -17.9}, "axial_b_MHz": {"HSE06": -0.78, "DD-PBE0": -0.76, "r²SCAN": -0.76, "PBEsol": -0.68}, "principal_values_in_HSE06_MHz": [-26.2, -24.5, -23.2]}, {"nucleus": "⁹¹Zr", "count": 1, "place_Å": "-1.36 1.42 -2.80", "from_the_nearest_atom_with_the_most_spin_Å": 2.11, "neighbours": "7 O at 2.03 to 2.38 Å", "spin_on_each_atom": {"HSE06": -0.013, "DD-PBE0": -0.012, "r²SCAN": -0.012, "PBEsol": -0.008}, "spin_in_its_sphere_in_HSE06": {"s": -0.003, "p": -0.001, "d": -0.01}, "isotropic_a_MHz": {"HSE06": 14.7, "DD-PBE0": 14.0, "r²SCAN": 12.5, "PBEsol": 10.3}, "axial_b_MHz": {"HSE06": 0.83, "DD-PBE0": 0.78, "r²SCAN": 0.69, "PBEsol": 0.53}, "principal_values_in_HSE06_MHz": [16.3, 14.2, 13.5], "axis_of_b_in_HSE06": "0.79 -0.48 -0.38", "quadrupole_coupling_eQVzz/h_MHz": {"HSE06": -22.1, "DD-PBE0": -21.9, "r²SCAN": -21.5, "PBEsol": -20.4}, "η_in_HSE06": 0.95}, {"nucleus": "¹⁷⁷Hf", "count": 1, "place_Å": "-1.05 3.71 -0.07", "from_the_nearest_atom_with_the_most_spin_Å": 3.11, "neighbours": "7 O at 2.04 to 2.28 Å", "spin_on_each_atom": {"HSE06": -0.004, "DD-PBE0": -0.004, "r²SCAN": -0.004, "PBEsol": -0.004}, "spin_in_its_sphere_in_HSE06": {"d": -0.003}, "isotropic_a_MHz": {"HSE06": -5.24, "DD-PBE0": -5.12, "r²SCAN": -5.49, "PBEsol": -5.09}, "axial_b_MHz": {"HSE06": -0.26, "DD-PBE0": -0.25, "r²SCAN": -0.29, "PBEsol": -0.23}, "principal_values_in_HSE06_MHz": [-5.76, -5.05, -4.92], "axis_of_b_in_HSE06": "0.70 0.25 0.67"}], "agreement_between_methods": {"about": "Each is against HSE06. The overlap is 1 − Σ|s − s′|/Σ(|s| + |s′|) over all atoms, and is 1 where their spins are the same. The counts and the mean are over the shells above that have a principal value of 5 MHz or more in HSE06, and the mean is of the changes' sizes, in the principal value whose axis lies nearest to that of HSE06's largest. DD-PBE0 has nearly HSE06's share of exact exchange in this host, so their agreement is little test.", "DD-PBE0": {"overlap_of_the_atoms'_spins": 0.99, "shells_with_the_same_sign_of_a": "7 of 7", "same_strongest_shell": true, "mean_change_in_the_largest_principal_value_percent": 3}, "r²SCAN": {"overlap_of_the_atoms'_spins": 0.96, "shells_with_the_same_sign_of_a": "7 of 7", "same_strongest_shell": true, "mean_change_in_the_largest_principal_value_percent": 9}, "PBEsol": {"overlap_of_the_atoms'_spins": 0.9, "shells_with_the_same_sign_of_a": "7 of 7", "same_strongest_shell": true, "mean_change_in_the_largest_principal_value_percent": 18}}, "host_crystal": {"space_group": "Pc", "primitive_cell_Å": ["0.0000 5.0511 0.0000", "-0.0077 0.0000 5.0781", "5.2654 0.0000 -0.0080"], "supercell_matrix": [[-2, 1, -1], [1, -2, -1], [-1, -2, 1]], "nearest_image_Å": 12.5}, "run_times": ["a rough start in PBEsol or PBEsol+U, an HSE06 relaxation, and the couplings in HSE06 and then in the three other methods, in VASP (144 atoms): 9,858 s on 16 vCPUs (Intel Xeon)."]}